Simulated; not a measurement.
{"formula": "YCo2B2", "space_group": "I4/mmm", "property": "phonon-limited electrical resistivity", "method": {"name": "Harmonic phonons and their coupling to the electrons by linear response in r²SCAN, without spin–orbit coupling, and then the Boltzmann equation, whose result our own script scales to the converged plasma energy", "program": "dft", "known_error": "In our tests it gave 0.35 to 1.6 times the measured resistivities of 37 compounds, and typically 0.85 times."}, "notes": ["The mesh of phonons stands for a supercell 14 Å wide. The electrons' smearing of 0.4 eV, with which the phonons were calculated, can hide a weak charge-density wave. For the sums over the Fermi surface, the phonons and their coupling were interpolated onto a much denser mesh.", "The resistivity that is given without an axis is the inverse of the conductivity's mean over directions, the mean free path is a mean too, and the plasma energy a root mean square.", "In our tests on 20 superconductors, λ in r²SCAN was typically 1.5 times the value inferred from experiment."], "caution": "The crystal's structure or ground state is in some doubt; see the notes after the results.", "values": {"resistivity_300K_microohm_cm": 13, "resistivity_by_axis_300K_microohm_cm": {"a": 15, "c": 9.6}, "resistivity_rise_300K_percent_per_K": 0.44, "resistivity_77K_microohm_cm": 1.1, "resistivity_of_8nm_wire_along_best_of_three_axes_300K_microohm_cm": 22, "current_weighted_mean_free_path_300K_nm": 12, "drude_lifetime_300K_fs": 21, "electronic_thermal_conductivity_by_wiedemann_franz_300K_W_per_m_K": 58, "plasma_energy_eV": 4.3, "plasma_energy_by_axis_eV": {"a": 3.9, "c": 5.1}, "root_mean_square_fermi_speed_1e6_m_per_s": 0.54, "states_of_both_spins_at_fermi_level_per_eV_per_atom": 0.29, "electron_phonon_coupling_lambda": 0.23, "transport_electron_phonon_coupling": 0.24, "phonon_energy_below_which_half_of_the_transport_coupling_lies_meV": 26, "phonon_energy_below_which_half_of_the_resistivity_at_77K_lies_meV": 19}, "structure": {"cell": {"a": 3.531, "c": 9.425}, "sites": [["Y", "2a", 0, 0, 0], ["Co", "4d", 0, 0.5, 0.25], ["B", "4e", 0, 0, 0.3451]], "relaxed_in": "r²SCAN", "starting_structure": "a calculated one from the Materials Project"}, "ground_state": {"method": "r²SCAN", "program": "dft", "energy_above_hull_meV_per_atom": 0, "magnetic_order": "none"}, "notes_on_the_results": {"notes": ["In μΩ cm, the resistivity is 1207 times the transport coupling, λ_tr, over the square of the plasma energy in eV, times 0.83 for how fully 300 K excites the phonons, and times 0.97 for the rest: the current favours the states that scatter least, and the bands change within kT of the Fermi level. The rise with temperature and the value at 77 K are by Ziman's formula, which at 77 K lay 10 to 80% above the full Boltzmann equation in our tests.", "The wire is a square one along c, the best of three directions at right angles, whose walls scatter every electron diffusely. Wires in other directions may differ: in our two tests on cubic metals, they gave up to 7% more in NiAl, and about twice as much in ReO₃.", "The mean free path isn't scaled to the converged plasma energy, and its convergence with the mesh for the Fermi surface wasn't checked. With an eighth of the points on the mesh for the Fermi surface, the resistivity comes out 2% higher, and changes by up to 3% along single directions, and the wire's differs by under 1%. The full mesh's density of states is within 3% of the converged one. The phonons' own mesh wasn't refined. At q = (0.5, 0, 0.5) in the reciprocal axes of the cell that is given, where a distortion would double the primitive cell, the phonons are merely interpolated, so an instability there could be missed.", "The remaining notes are on the crystal's structure and ground state.", "Learned potentials relaxed some other structures of this formula and put them higher, and DFT didn't calculate them, so one may still be lower."]}, "run_times": {"this_property": ["r²SCAN single point, 2 runs (5 atoms): 4 s (147 k-points) and 8 s (1,600 k-points) on 4 vCPUs (AMD EPYC).", "r²SCAN relaxation (5 atoms, 800 k-points, 4 steps): 11 s on 4 vCPUs (AMD EPYC).", "r²SCAN DFPT electron–phonon coupling with its ground state, Boltzmann resistivity and Eliashberg equations (5 atoms, 256 k-points, 32-point q-mesh, 6,912-point fine k- and q-mesh): 62 min on 16 vCPUs (AMD EPYC).", "Together these used 16 vCPU-hours."]}}